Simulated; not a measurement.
{"formula": "AgAuCl4", "space_group": "C2/c", "property": "surface energy and band edges", "of": {"face": "(1 1 2)", "termination": "Cl, with Cl at 1.89 Å beneath it as cut"}, "method": {"name": "r²SCAN+rVV10 on a slab, with HSE06 for the band edges that are marked so", "program": "dft", "known_error": "In our tests on ten faces, ionisation energies were on average 0.4 eV off in HSE06 and 0.8 in r²SCAN, and up to 1.1 and 1.7 too low (MgO), and seven faces' affinities 0.3 and 0.4 eV off on average, and up to 0.9 and 1.2; the surface energy is untested."}, "notes": ["Layers, chains or molecules can stay where the learned potential left them, with forces under the limit, so the outer atoms' moves are unsure.", "The cut isn't flat, but goes round some atoms.", "The cut breaks 6.1 Ag–Cl (2.68 to 2.87 Å) bonds per nm², for the two new faces together.", "The slab is bare and stoichiometric. A learned potential (PET-OMat) chose its cut and starting positions, from which r²SCAN+rVV10 relaxed it, with its middle held. A reconstruction may have been missed.", "The values leave out spin–orbit coupling.", "The remaining notes are on the crystal's structure and ground state.", "r²SCAN+rVV10 puts Cu's and Ag's filled d levels too high, so such a compound's gap is typically 1 to 2 eV too narrow, and can close."], "values": {"surface_energy_J_per_m2": 0.26, "ionisation_energy_eV": 7.0, "electron_affinity_eV": 6.29, "ionisation_energy_hse06_eV": 7.72, "electron_affinity_hse06_eV": 5.95, "gap_at_face_eV": 0.71, "tensile_surface_stress_averaged_over_directions_N_per_m": 0.3, "outer_atoms_move_out_from_slab_middle_A": {"Cl": 0.14}}, "structure": {"cell": {"a": 12.405, "b": 4.024, "c": 13.041, "beta": 117.84}, "sites": [["Ag", "4e", 0, 0.4836, 0.25], ["Au", "4a", 0, 0, 0], ["Cl", "8f", 0.1206, 0.016, 0.4087], ["Cl", "8f", 0.1404, 0.3197, 0.6502]], "relaxed_in": "r²SCAN+rVV10", "starting_structure": "a measured one from the Crystallography Open Database", "slab": {"atoms": 72, "thickness_A": 17.7, "surface_cell": {"a": 6.52, "b": 15.32, "gamma": 102.5}}}, "ground_state": {"method": "r²SCAN+rVV10", "program": "dft", "energy_above_hull_meV_per_atom": 0, "magnetic_order": "none"}, "run_times": {"this_property": ["The learned potential PET-OMat, first guess at the structure, which DFT may not use (12 atoms): 11 s on 4 vCPUs (Intel Xeon).", "The learned potential PET-OMat, screening and relaxations of candidate slabs, 3 runs (at most 128 atoms): from 55 s (1 face) to 6.5 min (15 faces) on 16 vCPUs (Intel Xeon), summing to 9.0 min.", "r²SCAN+rVV10 relaxation in a fixed cell, 6 runs (cell with vacuum): from 23 s (24 atoms, 12 k-points, 5 steps) to 3.2 min (48 atoms, 8 k-points, 14 steps) on 16 vCPUs, summing to 8.3 min.", "r²SCAN+rVV10 single point, 12 runs: from 8 s (12 atoms, 147 k-points) to 62 s (72 atoms, 10 k-points, cell with vacuum) on 16 vCPUs, summing to 5.3 min.", "r²SCAN+rVV10 single point (24 atoms, 8 k-points, cell with vacuum): 32 s on 4 vCPUs (Intel Xeon).", "r²SCAN+rVV10 single point with band energies, 3 runs (cell with vacuum): from 37 s (36 atoms, 21 k-points, bands at 21 k-points) to 2.7 min (72 atoms, 10 k-points, bands at 17 k-points) on 16 vCPUs (Intel Xeon), summing to 5.0 min.", "r²SCAN+rVV10 single point with band energies, 2 runs (12 atoms, bands at 1 k-point): 12 s (64 k-points) and 17 s (100 k-points) on 4 vCPUs (Intel Xeon).", "HSE06 single point with band energies (12 atoms, 64 k-points, bands at 1 k-point): 37 s on 16 vCPUs (AMD EPYC).", "HSE06 single point, 3 runs (cell with vacuum): from 49 s (24 atoms, 8 k-points) to 4.4 min (48 atoms, 6 k-points) on 16 vCPUs, summing to 6.4 min.", "Together these used 9.3 vCPU-hours.", "These runs were for 3 cuts of its faces together."]}}